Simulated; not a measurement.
{"formula": "BePo", "space_group": "F-43m", "property": "lattice thermal conductivity", "of": {"temperature_K": 300}, "method": {"name": "the phonons' Boltzmann equation with three-phonon, four-phonon and isotope scattering, and wave-like tunnelling between branches, on forces from r²SCAN", "program": "The DFT code, phono3py 4.13 and FourPhonon 1.3, with our own scripts for the force constants", "known_error": "In our test of r²SCAN near 300 K on 44 crystals that are bonded in three dimensions, it lay typically 13% above single crystals' measured values and 50% above polycrystals', and one in ten was off by a factor of 2."}, "notes": ["The conductivity is a mean over directions, for the perfect lattice as it is at 0 K, whether or not that survives to this temperature.", "The force constants were fitted to the forces in 76 randomly displaced supercells, with Born charges found by perturbation theory with r²SCAN.", "The strongest bonds set the cubic forces' share, which says little of a loosely held atom.", "The carriers' medians are weighted by the heat that each mode carries, and that of the free path needn't be the product of the other two. These medians follow whichever modes still carry the heat, so more scattering can raise them.", "Branches are counted from the lowest at each wavevector.", "The phonons' mesh has 9,261 wavevectors, and a listed mode's share of the heat is that of all its equivalent wavevectors together. The modes nearest Γ also stand for the longer waves that the mesh misses, so their shares, and those of the lowest frequencies, depend on the mesh.", "The grains' walls are taken to scatter every phonon.", "Po is taken as one isotope, and the defects that radioactive decay leaves in a real crystal, which lower its conductivity, are left out.", "Wavevectors q are in the reciprocal axes of the conventional cell.", "The vibrations are calculated without spin–orbit coupling, which can shift them with such heavy atoms.", "The remaining notes are on the crystal's structure and ground state.", "Nearly all the compounds of Po from which the hull is built are copies of like elements' compounds, so a missing competing phase is likelier than usual.", "Without spin–orbit coupling, the gap in r²SCAN of a compound of Pb, Bi or Po can be far wider than the real one, as it is in PbTe and Bi₂Te₃.", "With spin–orbit coupling a gap in r²SCAN is usually too narrow, so it needn't be nearer the real one than the gap without."], "structure": {"cell": {"a": 5.87}, "sites": [["Be", "4a", 0, 0, 0], ["Po", "4c", 0.25, 0.25, 0.25]], "relaxed_in": "r²SCAN", "starting_structure": "a calculated one from the Materials Cloud three-dimensional crystals database, as copied in the data set Massive Atomic Diversity"}, "values": {"conductivity_W_per_m_K": 49, "isotopically_pure_conductivity_W_per_m_K": 49, "conductivity_in_100_nm_grains_W_per_m_K": 17, "frequency_below_which_heat_is_carried_in_100_nm_grains_cm-1": {"50%": 69, "90%": 100}, "percent_of_heat_by_the_lowest_three_branches_in_100_nm_grains": 98, "lattice_thermal_diffusivity_mm2_per_s": 35, "isochoric_heat_capacity_MJ_per_m3_K": 1.4, "heat_carriers": {"median_free_path_nm": 150, "median_speed_km_per_s": 1.8, "median_lifetime_ps": 96, "percent_of_heat_capacity_that_carries_half_the_heat": 7.7}, "frequency_below_which_heat_is_carried_cm-1": {"50%": 58, "90%": 92}, "percent_of_heat_by_frequency_cm-1": {"0 to 20": 12, "20 to 40": 20, "40 to 60": 21, "60 to 80": 25, "80 to 100": 16, "100 to 120": 5, "over 120": 1}, "percent_of_heat_by_branch": {"1": 35, "2": 34, "3": 30, "4": 0, "5": 0, "6": 1}, "modes_that_carry_the_most_heat": [{"branch": 3, "at": "q = (2/21, 0, 0)", "equivalent_wavevectors": 6, "frequency_cm-1": 18, "speed_km_per_s": 3.4, "lifetime_ps": 1300, "percent_of_heat": 2.8}, {"branch": 3, "at": "q = (1/7, 1/21, 1/21)", "equivalent_wavevectors": 24, "frequency_cm-1": 32, "speed_km_per_s": 3.5, "lifetime_ps": 330, "percent_of_heat": 2.4}, {"branch": 3, "at": "q = (2/21, 2/21, 0)", "equivalent_wavevectors": 12, "frequency_cm-1": 28, "speed_km_per_s": 3.5, "lifetime_ps": 480, "percent_of_heat": 1.8}, {"branch": 3, "at": "q = (1/21, 1/21, 1/21)", "equivalent_wavevectors": 8, "frequency_cm-1": 18, "speed_km_per_s": 3.9, "lifetime_ps": 460, "percent_of_heat": 1.8}, {"branch": 1, "at": "q = (2/21, 2/21, 0)", "equivalent_wavevectors": 12, "frequency_cm-1": 14, "speed_km_per_s": 1.8, "lifetime_ps": 1400, "percent_of_heat": 1.4}, {"branch": 1, "at": "q = (5/21, 1/7, 1/21)", "equivalent_wavevectors": 48, "frequency_cm-1": 30, "speed_km_per_s": 1.9, "lifetime_ps": 330, "percent_of_heat": 1.3}, {"branch": 2, "at": "q = (1/21, 1/21, 1/21)", "equivalent_wavevectors": 8, "frequency_cm-1": 10, "speed_km_per_s": 2.0, "lifetime_ps": 1200, "percent_of_heat": 1.2}, {"branch": 1, "at": "q = (1/21, 1/21, 1/21)", "equivalent_wavevectors": 8, "frequency_cm-1": 10, "speed_km_per_s": 2.0, "lifetime_ps": 1200, "percent_of_heat": 1.2}], "heat_capacity_weighted_anharmonic_linewidth_percent_of_frequency": 0.61, "cubic_forces_at_classical_thermal_displacements_percent_of_harmonic": 18, "four_phonon_percent_of_heat_carrying_phonons_scattering": 12, "tunnelling_percent_of_conductivity": 0}, "ground_state": {"method": "r²SCAN", "program": "dft", "energy_above_hull_meV_per_atom": 0, "magnetic_order": "none"}, "notes_on_the_results": {"notes": ["The conductivity would be 18% higher without four-phonon scattering, and 11% lower in the relaxation-time approximation.", "Our own correction for the longest sound waves, which phono3py's mesh samples poorly, gives 5% of the conductivity.", "By the fitted force constants, the lowest optical mode at Γ is 424 cm⁻¹, with 96% of its kinetic energy on Be; and the lowest mode of the waves that double the cell, at L, is 51 cm⁻¹, moving the atoms mostly across the wavevector, with 96% of its kinetic energy on Po. A mode can be low because its atoms are heavy, so these shares needn't show which atom is held most loosely.", "A separate calculation of its harmonic spectrum, by frozen waves, found no imaginary mode at its own wavevectors."]}, "run_times": {"this_property": ["Drawing of randomly displaced supercells: 1 s on 4 vCPUs (AMD EPYC).", "r²SCAN single point, 70 runs: from 9 s (18 atoms, 12 k-points) to 74 s (32 atoms, 9 k-points) on 4 vCPUs, summing to 35 min.", "r²SCAN single point, 10 runs: from 9 s (26 atoms, 18 k-points) to 59 s (30 atoms, 32 k-points) on 16 vCPUs, summing to 3.1 min.", "r²SCAN DFPT permittivity and Born charges with their ground state (2 atoms, 7×7×7 k-mesh, 8×8×8 k-mesh for the field's response in a reduced basis, 12×12×12 k-mesh for the sum of the electric susceptibility): 19 s on 4 vCPUs (Intel Xeon 6975P-C).", "phono3py and FourPhonon, phonon Boltzmann transport with three-phonon scattering and randomly sampled four-phonon processes, after a fit of force constants to given forces (2 atoms, 9,261 three-phonon q-points): 95 s on 16 vCPUs (AMD EPYC).", "Together these used 3.6 vCPU-hours."]}}